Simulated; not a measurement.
{"reaction": "V(NEt2)4 → VH(NEt2)3 + EtN=CHMe", "what": "β-Hydride elimination from NEt2 in tetrakis(diethylamido)vanadium, in the gas", "ligands": {"NEt2": "diethylamido"}, "about": "Each species is calculated as one uncharged molecule in vacuum, in its lowest form found, whatever its form in a real solid, liquid or vapour. Molecules are chosen to fill series, and some have never been made.", "series": ["β-Hydride elimination from NEt2 in M(NEt2)4, in the gas", "β-Hydride elimination from X in VX4, in the gas"], "method": {"program": "The DFT code, in Gaussian basis sets, with all electrons and scalar relativity (X2C).", "structures": "Shapes, conformers and spins were searched with the learned potential OrbMol-v2. The lowest few of each spin were then relaxed in PBE0-D3(BJ), which also gave the harmonic vibrations. That used x2c-TZVPPall on C and H, and the energies' basis on other atoms.", "energies": "Single points on those structures, each with a search for lower electronic states, in x2c-TZVPPall (quadruple zeta from K on) with added diffuse functions, and with no counterpoise correction. Open shells are unrestricted, and so is a singlet where that lowers it. Each species has the spin that is lowest in ωB97M-V, which is the main method. ωB97M(2) is a double hybrid. Its second-order term can fail badly for a partly filled d shell, above all in the first row.", "thermal_terms": "An ideal gas at 1 bar, of rigid rotors with PBE0-D3(BJ)'s unscaled harmonic vibrations. The entropy of modes under about 100 cm⁻¹ is damped by Grimme's formula. Only one conformer counts, so entropies and free energies of floppy molecules are rough. All the methods share these terms, and the spin–orbit shift.", "charges_and_bond_orders": "Intrinsic charges and spin populations come from the DFT code's own form of intrinsic atomic orbitals, and bond orders are Wiberg–Mayer indices in similar orbitals.", "spin_orbit_coupling": "Only degenerate radicals' first-order lowering is counted, from their PBE0 orbitals, or for a free atom from the DFT code's built-in PBE atom."}, "check_against_measurements": "This kind of step is unchecked, as the check had no such case. On 16 measured enthalpies of reductive elimination (of H2, CH4, SiH4 or a halogen, mostly from groups 13 and 14), ωB97M-V is off by a mean of 11 kJ/mol (3.7%), and passes the marks that were set beforehand.", "check_of_the_search": "Of 139 random reactions that were searched again, with 2.5 times the effort and other random starts, 0 of 263 species and 2 of 32 saddles came out over 4 kJ/mol lower. The largest fall in a barrier was 41 kJ/mol (13%). The reaction enthalpies moved by a mean of 0.1 kJ/mol (0.04%). That leaves out 1 whose repeat hadn't ended.", "products_less_reactants": {"enthalpy_at_298_K_kJ_per_mol": {"ωB97M-V": 172.5, "PBE0-D3(BJ)": 186.1, "r²SCAN-D4": 180.2, "ωB97M(2)": 177.3}, "agreement": "The 4 values agree on its sign. They span 14 kJ/mol, or 8% of ωB97M-V's.", "its_parts_kJ_per_mol": {"ωB97M-V electronic energy": 192.7, "spin–orbit shift": 0.0, "PBE0-D3(BJ) zero-point energy": -21.1, "heating to 298 K": 0.9}, "PBE0-D3(BJ)_entropy_at_298_K_J_per_mol_K": 206, "ωB97M-V_Gibbs_energy_at_1_bar_kJ_per_mol": {"298 K": 111, "500 K": 67, "700 K": 23}, "D3(BJ)_dispersion's_part_of_PBE0's_value_kJ_per_mol": 34.7}, "barrier": {"path": "One step, in the reactant's spin, in which a hydrogen moves from the ligand's β carbon to the centre, through a four-membered ring. No other mechanism was searched, and one may be faster.", "search": "It's the lowest found in 48 tries with the learned potential OrbMol-v2, refined in PBE0-D3(BJ). It was followed downhill to both sides in PBE0-D3(BJ) too.", "check_against_measurements": "This reaction counts as unchecked, as the check had too few cases like it. A check on 9 measured activation energies (of β-hydride elimination from alkyls of B, Al and Ga, and of the decay of SiH4, Si2H6 and GeH4) missed its marks, as only 5 gave a saddle in PBE0. With ωB97M-V added for such saddles, 9 of the same cases give one, and ωB97M-V is off by a mean of 10 kJ/mol (6.3%), and most on Si2H6, whose saddle lies under its products. Its changes between like molecules are 83% off, and too few are clear for a verdict.", "from_the_separate_reactants_to_the_saddle_without_tunnelling": {"enthalpy_at_298_K_kJ_per_mol": {"ωB97M-V": 196.0, "PBE0-D3(BJ)": 206.1, "r²SCAN-D4": 194.3, "ωB97M(2)": 192.6}, "agreement": "The 4 values agree on its sign. They span 14 kJ/mol, or 7% of ωB97M-V's.", "its_parts_kJ_per_mol": {"ωB97M-V electronic energy": 211.8, "spin–orbit shift": 0.0, "PBE0-D3(BJ) zero-point energy": -13.8, "heating to 298 K": -2.0}, "PBE0-D3(BJ)_entropy_at_298_K_J_per_mol_K": -17, "ωB97M-V_Gibbs_energy_at_1_bar_kJ_per_mol": {"298 K": 201, "500 K": 203, "700 K": 204}, "D3(BJ)_dispersion's_part_of_PBE0's_value_kJ_per_mol": -4.6}, "saddle_in_PBE0-D3(BJ)": {"imaginary_wavenumber_cm⁻¹": 193, "breaking": [{"bond": "C–H", "length_Å": 1.884, "order": 0.18}, {"bond": "V–N", "length_Å": 2.434, "order": 0.22}], "forming": [{"bond": "V–H", "length_Å": 1.716, "order": 0.54}], "moving_hydrogen's_intrinsic_charge_e": -0.3, "centre's_intrinsic_charge_e": 1.22, "atoms_Å": "V 0.000 0.000 0.000; C 3.563 -0.470 -1.426; C 2.792 -0.798 -0.157; N 1.829 0.224 0.206; C 2.414 1.338 0.924; C 2.562 1.072 2.415; H 2.882 -0.413 -2.277; H 4.085 0.486 -1.348; H 4.309 -1.241 -1.631; H 2.258 -1.737 -0.301; H 3.499 -0.958 0.670; H 3.394 1.584 0.494; H 1.793 2.226 0.787; H 1.578 0.938 2.869; H 3.148 0.170 2.603; H 3.061 1.908 2.911; C 1.138 -3.195 2.137; C 0.087 -2.108 1.958; N -0.221 -1.756 0.587; C -0.807 -2.844 -0.179; C 0.149 -3.505 -1.161; H 1.302 -3.383 3.200; H 2.089 -2.898 1.693; H 0.828 -4.136 1.680; H -0.834 -2.432 2.471; H 0.421 -1.205 2.473; H -1.669 -2.470 -0.740; H -1.197 -3.600 0.515; H 1.020 -3.922 -0.653; H 0.497 -2.769 -1.888; H -0.351 -4.313 -1.702; C -2.221 0.342 3.399; C -2.250 0.238 1.880; N -1.134 0.877 1.206; C -0.986 2.287 1.526; C -2.202 3.156 1.239; H -1.278 -0.040 3.795; H -2.342 1.370 3.746; H -3.034 -0.248 3.827; H -3.201 0.657 1.519; H -2.259 -0.811 1.590; H -0.158 2.678 0.940; H -0.708 2.399 2.583; H -3.080 2.849 1.809; H -1.983 4.191 1.508; H -2.449 3.131 0.177; C 0.918 3.730 -2.726; C 1.094 2.381 -2.049; N -0.152 1.966 -1.426; C -0.881 1.179 -2.148; C -2.350 0.996 -1.933; H 0.181 3.670 -3.530; H 1.862 4.075 -3.152; H 0.570 4.475 -2.008; H 1.438 1.638 -2.782; H 1.870 2.457 -1.290; H -0.450 -0.559 -1.559; H -0.526 0.871 -3.140; H -2.675 0.014 -2.274; H -2.866 1.755 -2.532; H -2.626 1.132 -0.891"}}, "rates": {"method": "Transition-state theory for this one path, with no tunnelling or recrossing. It's capped where the step or its reverse would outrun the collisions of hard spheres 5 Å across. It's the forward rate alone, in the high-pressure limit, so a small molecule at a reactor's pressure can be far slower, and a surface far faster. The rates aren't checked against measurements, and an error of 10 kJ/mol changes one 8-fold at 300 °C. The methods share their entropies, whose error can be tenfold too, and isn't in the spread.", "200 °C": {"log10_of_the_rate_per_s": {"ωB97M-V": -9.4, "PBE0-D3(BJ)": -10.5, "r²SCAN-D4": -9.2, "ωB97M(2)": -9.0}, "spread_across_methods_in_powers_of_ten": 1.5, "in_ωB97M-V": {"set_by": "the saddle", "ΔH_kJ_per_mol": 196, "log10_of_the_prefactor_of_exp(−ΔH/RT)_per_s": 12.2}}, "300 °C": {"log10_of_the_rate_per_s": {"ωB97M-V": -5.5, "PBE0-D3(BJ)": -6.4, "r²SCAN-D4": -5.3, "ωB97M(2)": -5.2}, "spread_across_methods_in_powers_of_ten": 1.2, "in_ωB97M-V": {"set_by": "the saddle", "ΔH_kJ_per_mol": 196, "log10_of_the_prefactor_of_exp(−ΔH/RT)_per_s": 12.4}}, "400 °C": {"log10_of_the_rate_per_s": {"ωB97M-V": -2.7, "PBE0-D3(BJ)": -3.5, "r²SCAN-D4": -2.6, "ωB97M(2)": -2.4}, "spread_across_methods_in_powers_of_ten": 1.0, "in_ωB97M-V": {"set_by": "the saddle", "ΔH_kJ_per_mol": 195, "log10_of_the_prefactor_of_exp(−ΔH/RT)_per_s": 12.5}}}, "species": [{"species": "V(NEt2)4", "name": "tetrakis(diethylamido)vanadium", "formula": "C16H40N4V", "spin": "doublet", "⟨S²⟩_in_ωB97M-V": 0.765, "starts_relaxed": {"by the learned potential": 96, "by DFT, until clearly higher": 2}, "in_PBE0-D3(BJ)": {"bonds_to_the_centre": [{"ligand": "NEt2", "count": 4, "distances_Å": {"V–N": 1.863}, "bond_order": 0.93, "relaxed_force_constant_N_per_m": 311, "ligand's_intrinsic_charge_e": -0.33}], "angles_degrees": {"N–V–N": [109, 111]}, "centre's_charge_e": {"intrinsic": 1.28, "Bader": 1.95}, "centre's_intrinsic_spin_population": 1.17, "dipole_moment_D": 0.05, "highest_filled_level_eV": -5.58, "orbital_gap_eV": 4.99, "zero_point_energy_kJ_per_mol": 1460.7, "entropy_at_298_K_J_per_mol_K": 792, "strongest_harmonic_infrared_bands_[cm⁻¹,km/mol]": [[1043, 311], [1397, 184], [2987, 290], [3048, 253], [3124, 386]], "atoms_Å": "V 0.000 0.000 0.000; C 3.569 -0.711 -1.139; C 2.658 -1.115 0.011; N 1.791 -0.064 0.508; C 2.470 1.081 1.078; C 3.211 0.774 2.372; H 2.981 -0.334 -1.977; H 4.280 0.065 -0.848; H 4.146 -1.572 -1.483; H 2.023 -1.939 -0.323; H 3.268 -1.522 0.830; H 3.175 1.524 0.360; H 1.719 1.850 1.271; H 2.532 0.352 3.115; H 4.024 0.063 2.217; H 3.647 1.686 2.786; C 0.079 -4.061 0.378; C -0.248 -2.716 1.011; N -0.704 -1.722 0.061; C -1.936 -2.044 -0.631; C -3.095 -2.446 0.270; H 0.478 -4.748 1.127; H 0.822 -3.947 -0.414; H -0.806 -4.528 -0.061; H -0.988 -2.868 1.809; H 0.645 -2.324 1.503; H -1.766 -2.845 -1.366; H -2.226 -1.166 -1.215; H -3.254 -1.703 1.053; H -2.922 -3.409 0.753; H -4.014 -2.531 -0.314; C -0.471 2.332 3.291; C -0.725 1.012 2.576; N -0.926 1.140 1.147; C -2.067 1.937 0.746; C -3.413 1.466 1.276; H 0.376 2.859 2.848; H -1.339 2.992 3.243; H -0.250 2.155 4.345; H -1.578 0.507 3.051; H 0.134 0.353 2.733; H -2.103 1.940 -0.346; H -1.917 2.984 1.046; H -3.461 1.500 2.366; H -4.212 2.105 0.893; H -3.618 0.442 0.961; C 1.448 2.414 -2.581; C 0.092 2.064 -1.984; N -0.125 0.652 -1.737; C -0.057 -0.203 -2.903; C -1.162 0.056 -3.917; H 2.253 2.045 -1.944; H 1.551 3.497 -2.672; H 1.581 1.988 -3.577; H -0.013 2.588 -1.030; H -0.701 2.464 -2.631; H -0.121 -1.239 -2.562; H 0.917 -0.113 -3.406; H -1.102 -0.662 -4.737; H -1.090 1.056 -4.350; H -2.144 -0.037 -3.449"}}, {"species": "VH(NEt2)3", "name": "tris(diethylamido)hydridovanadium", "formula": "C12H31N3V", "spin": "doublet", "⟨S²⟩_in_ωB97M-V": 0.766, "starts_relaxed": {"by the learned potential": 68, "by DFT, until clearly higher": 2}, "in_PBE0-D3(BJ)": {"bonds_to_the_centre": [{"ligand": "H", "count": 1, "distances_Å": {"V–H": 1.655}, "bond_order": 0.8, "relaxed_force_constant_N_per_m": 169, "ligand's_intrinsic_charge_e": -0.33}, {"ligand": "NEt2", "count": 2, "distances_Å": {"V–N": 1.838}, "bond_order": 0.98, "relaxed_force_constant_N_per_m": 329, "ligand's_intrinsic_charge_e": -0.26}, {"ligand": "NEt2", "count": 1, "distances_Å": {"V–N": 1.855}, "bond_order": 0.97, "relaxed_force_constant_N_per_m": 317, "ligand's_intrinsic_charge_e": -0.29}], "angles_degrees": {"H–V–N": [102, 103, 104], "N–V–N": [109, 111, 125]}, "centre's_charge_e": {"intrinsic": 1.14, "Bader": 1.83}, "centre's_intrinsic_spin_population": 1.17, "dipole_moment_D": 1.7, "highest_filled_level_eV": -5.4, "orbital_gap_eV": 4.4, "zero_point_energy_kJ_per_mol": 1111.7, "entropy_at_298_K_J_per_mol_K": 667, "strongest_harmonic_infrared_bands_[cm⁻¹,km/mol]": [[1730, 239], [2963, 162], [2981, 165], [2995, 135], [3050, 143]], "atoms_Å": "V 0.000 0.000 0.000; H -0.031 -1.385 0.907; C 0.965 2.873 1.714; C 2.058 1.927 1.271; N 1.570 0.801 0.520; C 2.594 -0.072 -0.019; C 3.479 -0.736 1.023; H 0.234 2.358 2.338; H 0.437 3.295 0.858; H 1.396 3.694 2.289; H 2.791 2.476 0.657; H 2.607 1.580 2.156; H 3.212 0.464 -0.756; H 2.092 -0.881 -0.580; H 2.864 -1.271 1.748; H 4.089 -0.005 1.556; H 4.156 -1.447 0.546; C 0.053 0.252 -4.042; C 0.549 -0.540 -2.840; N -0.371 -0.578 -1.722; C -1.660 -1.187 -1.997; C -1.588 -2.671 -2.324; H -0.836 -0.196 -4.490; H 0.827 0.281 -4.811; H -0.187 1.278 -3.760; H 1.482 -0.087 -2.496; H 0.807 -1.558 -3.163; H -2.166 -0.656 -2.815; H -2.287 -1.048 -1.114; H -2.592 -3.077 -2.461; H -1.102 -3.211 -1.510; H -1.028 -2.861 -3.242; C -1.577 2.524 -1.248; C -2.107 2.095 0.103; N -1.456 0.927 0.652; C -2.046 0.505 1.911; C -3.330 -0.296 1.755; H -0.497 2.692 -1.218; H -1.773 1.767 -2.006; H -2.054 3.456 -1.557; H -3.188 1.917 0.014; H -2.002 2.926 0.817; H -2.238 1.395 2.530; H -1.318 -0.103 2.453; H -4.084 0.251 1.186; H -3.125 -1.234 1.236; H -3.757 -0.534 2.731"}}, {"species": "EtN=CHMe", "name": "N-ethylethanimine", "formula": "C4H9N", "smiles": "CC=NCC", "spin": "singlet"}], "run_times": ["search over shapes, conformers and spins, with the learned potential OrbMol-v2, 3 runs (14 to 61 atoms): 39 to 2,067 s each on 4 vCPUs (AMD EPYC).", "PBE0-D3(BJ) relaxations and vibrations, in the DFT code (61 atoms): 2,121 s on 32 vCPUs (AMD EPYC).", "single points in four functionals, with PBE0's charges and bond orders, in the DFT code, 2 runs (61 atoms): 843 to 965 s each on 32 vCPUs (AMD EPYC).", "PBE0-D3(BJ) relaxations and vibrations, in the DFT code (47 atoms): 1,791 s on 16 vCPUs (AMD EPYC).", "single points in four functionals, with PBE0's charges and bond orders, in the DFT code (47 atoms): 856 s on 16 vCPUs (AMD EPYC).", "PBE0-D3(BJ) relaxations and vibrations, in the DFT code (14 atoms): 23 s on 4 vCPUs (AMD EPYC).", "single points in four functionals, with PBE0's charges and bond orders, in the DFT code (14 atoms): 47 s on 4 vCPUs (AMD EPYC).", "search for the saddle point, with the learned potential OrbMol-v2 (61 atoms): 6,359 s on 4 vCPUs (AMD EPYC).", "PBE0-D3(BJ) saddle search and vibrations, in the DFT code (61 atoms): 5,139 s on 32 vCPUs (AMD EPYC)."]}